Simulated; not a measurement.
{"property": "capture of carriers at a defect's level", "host": "β-Si₃N₄", "formula": "Si3N4", "space_group": "P6_3/m", "defect": "C on a site of Si next to Mg on a site of Si", "symbol": "C_Si–Mg_Si", "level": "(+1/0)", "series": ["Capture at the levels of C_Si–Mg_Si in β-Si₃N₄", "Capture at the (+1/0) level of C_Si in β-Si₃N₄, alone and with a neighbouring defect", "Capture at the (+1/0) level of Mg_Si in β-Si₃N₄, alone and with a neighbouring defect"], "method": "Every value is calculated by DFT, and not measured, in our plane-wave PAW DFT code. Each is under its method's name: the screened hybrid HSE06; DD-r²SCAN, which is r²SCAN with a share of 1/ε∞ = 0.248 of unscreened exact exchange; the middle-range hybrid HISS; or plain r²SCAN, whose gap is too narrow. The cell has 168 sites, on r²SCAN's lattice, with one mean-value k-point and smooth cutoffs centred on 480 eV (HSE06 and HISS) and 510 eV (DD-r²SCAN and r²SCAN). Each charge's start came from a search of many sites, shapes and spins in r²SCAN and HSE06, on an earlier build. HSE06 relaxed those starts. To find two states that a downhill path joins, one charge's structure is then given the other charge and relaxed. Each method relaxed both states at those spins, and followed each along the line through the minima, with closed shells kept unpolarised. Lower electronic states were searched for at both minima's structures, and not at the other points. The points take a looser SCF tolerance than the default, which moved a test's energy by under 0.2 meV. Where the carrier leaves its orbital on the defect, the difference of the two curves is extended as a straight line. Levels have Kumagai and Oba's correction (Phys. Rev. B 89, 195205), and count from that method's own band edges. The ions beyond the cell are added, as a second vibration that a point charge displaces, to the relaxation energies, Huang–Rhys factors, light, barriers and cross-sections. Cross-sections follow Alkauskas, Yan and Van de Walle (Phys. Rev. B 90, 075202), on each method's anharmonic curves. All take HSE06's electron–phonon coupling with the bands within 26 meV of the edge, uncorrected for the cell's charge, and a point charge's Sommerfeld factor at HSE06's harmonic mean mass. That analysis is by our own code. There is no spin–orbit coupling, dispersion term, vibrational entropy or narrowing of the gap by vibrations.", "lab_check": {"result": "This kind missed most of the marks that were set before it was compared with measurements. Only its levels passed. The figures are HSE06's, mostly for Si, Ge and GaN, and no gate oxide or silicon nitride was checked.", "levels": "Passed in HSE06 and DD-r²SCAN, and missed in the other two. 55 of 57 were found, and missed by 0.13 eV on average (10% of the gap), and by up to 0.67. DD-r²SCAN's missed by 0.13, HISS's by 0.18 and r²SCAN's by 0.28. Differences within a host missed by 0.14 eV, which is 90% of their mean size, though those over 0.2 eV had the right sign in 93% of pairs. The only three in oxides (Ga₂O₃ and ZnO) were all about 0.4 eV too shallow (34 to 71% of their depth). HSE06's gaps of GaN and AlN are 8% too narrow, and the other hybrids' 5 to 16% too wide. Oxides' gaps may be further off.", "relaxation_energies": "Missed. 20 were too large by 0.17 eV on average (53% of the measured mean), as an offset and not a factor, and the other hybrids' were larger still. In GaN about 0.07 eV of that comes from how the measured ones are defined. Changes within a host were good to 28%, and those over 0.1 eV had the right sign in 96% of pairs. Ten phonon energies were 37% too low, largely as they leave out the ions beyond the cell.", "light": "Missed. All 16 energies were too low, by 0.45 eV on average (17%; DD-r²SCAN's missed by 12% and HISS's by 11%) and by up to 1.3 in ZnO, though changes over 0.2 eV within a host all had the right sign. Ten widths in GaN were within 11% on average, but their order was unreliable.", "cross_sections": "Missed badly. 30 of 44 got a value. The 16 that release under three times their relaxation energy were off by a median factor of 10, and by up to 10⁵. The other 14 were off by a median factor of about 6,000, and by up to 10¹⁰ or more, nearly all too low, as were all 7 at attractive centres.", "barriers": "Missed. The cross-sections' own had a value for only 11, which missed by 0.02 eV on average, or as much as their size. Of the 16 classical barriers on the curves, 8 were under 0.1 eV, and the rest were 0.12 to 2.3 eV. So a high barrier or a small cross-section here doesn't show that the real capture is slow."}, "known_error": "A random sample, of 69 levels of 25 defects, was repeated in HSE06 in a cell about twice as large, at one k-point. In gaps over 2 eV the levels moved by 0.3% of the gap on average, the relaxation energies by 1.5% of their mean and the barriers by 5% of theirs. In narrower gaps those were 1.3%, 7% and 27%, the last mostly in a few cases. Cross-sections typically moved under twofold, but at worst by over 10⁵ (in Ge). By the later, fuller set of those repeats, about one in nine distances between the minima, and one in seven Huang–Rhys factors, moved by 10% or more. Searching 26 crossings in all coordinates changed their barriers by about 20% of their mean, and lowered 5 by over 0.1 eV. In a small cell, VASP's HSE06 repeated 172 sums of the two relaxation energies to 0.3% of their mean in the wider gaps, and to 0.5% in the narrower. In one more it ended in another electronic state, and was 55% higher. A barrier that rests on an extended curve is rough. Searching 61 defects again, with three times the random moves, found a lower state at 7 of their 183 stable charges (4%).", "definitions": "Q is the mass-weighted distance along the straight line from the higher charge's minimum (x = 0) to the lower's (x = 1). A charge's relaxation energy is its energy at the other's structure above its own minimum. Its phonon energy is from the cell's curvature along Q about that minimum, and its Huang–Rhys factor counts the phonons in its relaxation. A barrier on the curves is the least classical energy at which the two states meet, with the carrier at its band's edge. Tunnelling or a crossing off the line can make a real activation energy far lower, and a repulsive centre's field adds to it. Marcus's is (released − λ)²/4λ, for the mean relaxation energy λ, where the two are within twofold. A capture is inverted if it releases more than the final charge's relaxation energy. Light's energies are vertical ones, between the level and that band's edge. They're given where they lie in the gap and both charges keep the carrier on the defect, and don't show that it glows. A width is at half height, for a Gaussian. It takes one vibration along the line for all those in the cell, and so is narrower than they would give wherever soft and stiff ones both take part. A cross-section is for direct capture by many phonons alone, into one final structure, and is the coefficient over √(3kT/m), with the density-of-states mass. It leaves out capture through excited or hydrogen-like states, other vibrations, Auger capture and light, so a real one can be far larger. The carrier is taken to be in its band, though many oxides trap holes by themselves. A host's atom between the sites, with an empty site beside it, has sometimes just swung aside by about 1 Å, with its bonds whole. A small v is a vacancy.", "band_gap_eV": {"HSE06": 5.77, "DD-r²SCAN": 6.95, "HISS": 6.62, "r²SCAN": 4.99}, "level_above_valence_band_eV": {"HSE06": 0.58, "DD-r²SCAN": 1.11, "HISS": 1.01, "r²SCAN": 0.02}, "distance_between_the_minima_u½Å": {"HSE06": 1.34, "DD-r²SCAN": 1.35, "HISS": 1.34, "r²SCAN": 1.31}, "longest_move_of_an_atom_Å": {"HSE06": 0.13, "DD-r²SCAN": 0.13, "HISS": 0.12, "r²SCAN": 0.13}, "part_of_each_relaxation_energy_from_ions_beyond_the_cell_eV": 0.21, "states": [{"charge": 1, "net_spin_μB": 1, "structure_in_HSE06": "One C lies 0.77 Å from a 4-fold site of Si, with 3 N at 1.32 to 1.41 Å. One Mg lies on a 4-fold site of Si, with 4 N at 1.92 to 2.21 Å. Those two atoms are 2.95 Å apart. Of the host's other atoms, these have drawn together: N–N from 2.91 to 1.38 Å.", "relaxation_is_a_rough_one_from_an_extended_curve_in": "HSE06, DD-r²SCAN and r²SCAN", "relaxation_energy_eV": {"HSE06": 1.08, "DD-r²SCAN": 1.19, "HISS": 1.23, "r²SCAN": 1.07}, "phonon_energy_meV": {"HSE06": 69, "DD-r²SCAN": 71, "HISS": 73, "r²SCAN": 65}, "Huang_Rhys_factor": {"HSE06": 14.0, "DD-r²SCAN": 15.0, "HISS": 16.0, "r²SCAN": 15.0}}, {"charge": 0, "net_spin_μB": 0, "structure_in_HSE06": "One C lies 0.79 Å from a 4-fold site of Si, with 3 N at 1.31 to 1.41 Å. One Mg lies on a 4-fold site of Si, with 4 N at 1.93 to 2.08 Å. Those two atoms are 2.94 Å apart. Of the host's other atoms, these have drawn together: N–N from 2.91 to 1.55 Å.", "relaxation_energy_eV": {"HSE06": 1.22, "DD-r²SCAN": 1.29, "HISS": 1.33, "r²SCAN": 1.13}, "phonon_energy_meV": {"HSE06": 68, "DD-r²SCAN": 70, "HISS": 72, "r²SCAN": 66}, "Huang_Rhys_factor": {"HSE06": 17.0, "DD-r²SCAN": 17.0, "HISS": 17.0, "r²SCAN": 16.0}}], "electron_capture": {"reaction": "C_Si–Mg_Si(+1) + e⁻ → C_Si–Mg_Si(0)", "centre": "attractive", "energy_released_eV": {"HSE06": 5.18, "DD-r²SCAN": 5.84, "HISS": 5.62, "r²SCAN": 4.97}, "barrier_on_the_curves_eV": {"HSE06": "over 2.5", "DD-r²SCAN": "over 2.5", "HISS": "over 2.5", "r²SCAN": "over 2.5"}, "Marcus's_barrier_eV": {"HSE06": "over 2.5", "DD-r²SCAN": "over 2.5", "HISS": "over 2.5", "r²SCAN": "over 2.5"}, "emitted_light_eV": {"HSE06": 3.96, "DD-r²SCAN": 4.55, "HISS": 4.29, "r²SCAN": 3.84}, "its_width_at_0_K_eV": {"HSE06": 0.74, "DD-r²SCAN": 0.76, "HISS": 0.78, "r²SCAN": 0.72}, "doubts_on_the_cross_section": "In HSE06 the capture releases over three times its relaxation energy, where one vibration gives far too little, and other routes usually take over. The coupling along the line is very weak, as it is where symmetry forbids it, so other vibrations, or a band just past the edge, may carry the capture. An attractive centre often captures much faster through its hydrogen-like states.", "direct_multiphonon_cross_section_at_300_K_cm²": {"HSE06": "under 1e-24", "DD-r²SCAN": "under 1e-24", "HISS": "under 1e-24", "r²SCAN": "under 1e-24"}, "in_HSE06": {"coupling_eV_per_u½Å": 0.0011, "coupling_taken_at": "C_Si–Mg_Si(+1)", "Sommerfeld_factor_at_300_K": 14.0}}, "hole_capture": {"reaction": "C_Si–Mg_Si(0) + h⁺ → C_Si–Mg_Si(+1)", "centre": "neutral", "energy_released_eV": {"HSE06": 0.58, "DD-r²SCAN": 1.11, "HISS": 1.01, "r²SCAN": 0.02}, "barrier_rests_on_an_extended_curve_in": "HSE06, DD-r²SCAN and r²SCAN", "barrier_on_the_curves_eV": {"HSE06": 0.06, "DD-r²SCAN": 0.0, "HISS": 0.01}, "Marcus's_barrier_eV": {"HSE06": 0.07, "DD-r²SCAN": 0.0, "HISS": 0.01, "r²SCAN": 0.26}, "absorbed_light_that_frees_the_carrier_eV": {"HSE06": 1.81, "DD-r²SCAN": 2.4, "HISS": 2.33, "r²SCAN": 1.15}, "direct_multiphonon_cross_section_at_300_K_cm²": {"HSE06": 1.1e-16, "DD-r²SCAN": 6.6e-16, "HISS": 5e-16, "r²SCAN": 8.7e-20}, "its_range_among_the_hybrids_in_decades": 0.8, "in_HSE06": {"coupling_eV_per_u½Å": 0.014, "coupling_taken_at": "C_Si–Mg_Si(+1)", "Sommerfeld_factor_at_300_K": 1.0, "coefficient_at_300_K_cm³_per_s": 1.3e-09, "cross_section_cm²": {"150 K": 1.4e-16, "450 K": 1.1e-16}, "its_activation_energy_near_300_K_eV": -0.01}}, "agreement_between_methods": {"the_level_lies": {"in the gap's lower half": "HSE06, DD-r²SCAN, HISS and r²SCAN"}, "the_lower_barrier_on_the_curves_is": {"the hole's": "HSE06, DD-r²SCAN, HISS and r²SCAN"}, "the_electron's_capture_is": {"inverted": "HSE06, DD-r²SCAN, HISS and r²SCAN"}, "the_hole's_capture_is": {"not inverted": "HSE06, DD-r²SCAN, HISS and r²SCAN"}, "range_of_λ_among_the_hybrids_as_percent_of_its_mean": 10}, "atoms_in_HSE06": {"orbital_that_takes_the_carrier": "By Löwdin's projections at x = 0.5 and one k-point, which can make like atoms differ, it has 51% on N7 (mostly p), 24% on N6 (mostly p) and 7% on N8 (mostly p), and 3% on the half of the atoms that is furthest from the defect.", "bonds_and_near_distances_that_change_most_Å_from_+1_to_0": ["N7–N6 1.383 → 1.548", "N6–Mg1 2.212 → 2.077", "Si4–N7 1.880 → 1.776", "Si3–N7 1.870 → 1.773", "Si1–N6 1.891 → 1.816", "Si2–N6 1.888 → 1.818"], "columns": "atom | place at x = 0, in Å from the defect's middle | move to x = 1, in Å | moments at x = 0 and 1, in μB | Bader charges likewise", "nearest_atoms": ["C1 | -0.33 0.14 1.43 | -0.01 0.00 -0.01 | 0.00 0.00 | 1.51 1.53", "Mg1 | 0.33 -0.14 -1.43 | 0.03 -0.03 0.02 | 0.02 0.00 | 1.71 1.71", "N1 | 0.00 0.76 0.32 | -0.04 0.01 -0.01 | 0.00 0.00 | -1.81 -1.81", "N2 | -1.03 -1.08 1.38 | -0.03 0.01 0.00 | 0.01 0.00 | -1.85 -1.86", "N3 | 0.01 0.68 2.68 | 0.00 0.00 0.00 | 0.00 0.00 | -1.87 -1.88", "N4 | -1.12 -1.38 -1.58 | -0.03 0.02 0.00 | 0.01 0.00 | -2.37 -2.38", "N5 | 0.39 0.79 -3.14 | -0.01 -0.01 0.01 | 0.00 0.00 | -2.38 -2.38", "N6 | 1.99 -1.48 -0.83 | -0.05 0.04 -0.08 | 0.27 0.00 | -1.35 -1.64", "N7 | 2.03 -1.51 0.55 | -0.08 0.05 0.09 | 0.48 0.00 | -1.14 -1.56", "Si1 | 3.50 -0.55 -1.51 | -0.06 -0.04 0.01 | 0.02 0.00 | 3.16 3.17", "Si2 | 1.53 -3.17 -1.52 | 0.03 0.07 0.01 | 0.01 0.00 | 3.16 3.17", "Si3 | 1.53 -3.17 1.25 | 0.04 0.09 -0.02 | 0.02 0.00 | 3.17 3.18", "Si4 | 3.48 -0.55 1.25 | -0.09 -0.06 -0.02 | 0.02 0.00 | 3.17 3.17", "N8 | 3.12 -3.77 1.32 | 0.00 -0.05 0.01 | 0.05 0.00 | -2.37 -2.40"]}, "curves_in_HSE06": {"columns": "x | Q in u½Å | the cell's energy in eV above its own minimum, of C_Si–Mg_Si(+1) | of C_Si–Mg_Si(0). Brackets mark a point that the curve leaves out, as one charge's electrons are changing their state there or before it, and a dash one that wasn't obtained.", "points": ["-1.45 | -1.94 | 2.630 | 6.477", "-1.10 | -1.47 | 1.423 | 4.678", "-0.74 | -1.00 | 0.620 | 3.180", "-0.38 | -0.51 | 0.155 | 1.965", "0.00 | 0.00 | 0.000 | 1.016", "0.25 | 0.34 | 0.061 | 0.567", "0.50 | 0.67 | 0.236 | 0.251", "0.75 | 1.01 | 0.507 | 0.062", "1.00 | 1.34 | (0.672) | 0.000", "1.37 | 1.84 | (0.808) | 0.138", "1.78 | 2.39 | (1.260) | 0.599", "2.19 | 2.94 | (2.049) | 1.398", "2.63 | 3.53 | (3.234) | 2.594"]}, "host_crystal": {"primitive_cell_Å": ["0.0000 0.0000 -2.9061", "3.8027 -6.5865 0.0000", "-7.6055 0.0000 0.0000"], "supercell_matrix": [[0, 2, 1], [0, 1, -1], [-4, -1, 0]], "nearest_image_Å": 13.2, "means_over_directions_in_r²SCAN": {"optical_permittivity": 4.02, "static_permittivity": 7.75, "mean_longitudinal_optical_phonon_meV": 130}, "masses_of_one_band_and_valley_in_HSE06": {"electron": {"density_of_states": 0.71, "harmonic_mean": 0.47}, "hole": {"density_of_states": 1.0, "harmonic_mean": 0.96}}}, "run_times": ["HSE06 relaxation and search for lower electronic states in our DFT code, 3 runs (168 atoms): 17 to 20 s each on one H100.", "HSE06 in our DFT code: both charges' relaxations, the points of both curves, and the searches for lower electronic states (168 atoms): 136 s on one H100.", "HSE06 relaxation of the perfect supercell, and band edges in the primitive cell, in our DFT code (168 atoms): 27 s on one H200.", "HSE06 electron–phonon couplings with the band edges in our DFT code (168 atoms): 67 s on one H100.", "DD-r²SCAN in our DFT code: both charges' relaxations, the points of both curves, and the searches for lower electronic states (168 atoms): 170 s on one H100.", "DD-r²SCAN relaxation of the perfect supercell, and band edges in the primitive cell, in our DFT code (168 atoms): 17 s on one H200.", "HISS in our DFT code: both charges' relaxations, the points of both curves, and the searches for lower electronic states (168 atoms): 208 s on one H100.", "HISS relaxation of the perfect supercell, and band edges in the primitive cell, in our DFT code (168 atoms): 37 s on one H200.", "r²SCAN in our DFT code: both charges' relaxations, the points of both curves, and the searches for lower electronic states (168 atoms): 510 s on 32 vCPUs (Intel Xeon 6975P-C).", "r²SCAN relaxation of the perfect supercell, and band edges in the primitive cell, in our DFT code (168 atoms): 12 s on 32 vCPUs (AMD EPYC)."]}